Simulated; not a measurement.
{"formula": "HgZnSeS", "space_group": "R3m", "property": "second-order optical susceptibility", "method": {"name": "r²SCAN perturbation theory to third order, for the electrons at low frequency with the ions held, on the structure from r²SCAN+rVV10", "program": "The DFT code, with our own scripts for the figures over directions", "known_error": "The error of these figures isn't known, since our tests against measurement counted no such run."}, "notes": ["The response has local fields but no excitons, and keeps r²SCAN's own gap, which is about 0.6 eV on its k-mesh, though a mesh can miss the band edges.", "The values leave out spin–orbit coupling.", "The remaining notes are on the crystal's structure and ground state.", "Without spin–orbit coupling, a narrow gap in r²SCAN+rVV10 of a compound of Sb, Te, Hg or Tl can be too wide as well as too narrow."], "caution": "Some of these results are doubtful; see the notes after them.", "values": {"powder_d_pm_per_V": null, "largest_d_with_pump_and_harmonic_polarised_alike_pm_per_V": null}, "structure": {"cell": {"a": 4.069, "c": 20.016}, "sites": [["Hg", "3a", 0, 0, 0], ["Zn", "3a", 0, 0, 0.4971], ["Se", "3a", 0, 0, 0.8687], ["S", "3a", 0, 0, 0.3819]], "relaxed_in": "r²SCAN+rVV10", "starting_structure": "a calculated one from the Alexandria database"}, "ground_state": {"method": "r²SCAN+rVV10", "program": "dft", "energy_above_hull_meV_per_atom": 84, "magnetic_order": "none"}, "notes_on_the_results": {"notes": ["This run failed a check, so its figures are only in these notes, as calculated, and aren't given as values. In r²SCAN+rVV10 the least direct gap is only 0.61 eV, under our limit of 0.7 eV, below which a response of third order depends strongly on the gap, and may not be converged.", "d = χ⁽²⁾/2 in pm/V, with x along a and z along c: d₃₃ = −78.7, d₂₂ = +60.2, d₃₁ = +38.5, and symmetry gives the rest.", "Kurtz and Perry's root mean square over orientations, as for a powder, is 59.3 pm/V. With the pump and its harmonic polarised alike, d reaches 81.7 pm/V, at θ = 71° from z and φ = −30° from x.", "The electrons' refractive index at low frequency is 2.795 for light polarised across c and 2.857 along it. Miller's ratio, the powder's d over the cube of the mean susceptibility of 6.93, is 0.178 pm/V. The run bounds its own numerical error at 0.07 pm/V in an entry of d."]}, "run_times": {"this_property": ["r²SCAN DFPT Raman tensors and χ⁽²⁾ with their ground state (4 atoms, 6×6×6 k-mesh, 12×12×12 k-mesh for the density and further k-points of its own for the field's response): 2.7 min on 16 vCPUs (Intel Xeon)."]}}